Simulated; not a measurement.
{"material": "amorphous Nb₂Sr₂O₇ on Si", "family": "amorphous insulators on silicon, germanium and other cubic channels", "design": {"channel": "Si", "host": "Sr", "guest": "Nb", "share": 0.5, "nitrogen": 0}, "what": "one periodic stack of amorphous Nb₂Sr₂O₇ and Si(001), with two interfaces", "formula": "Nb20Sr20O86Si88", "method": "A stack is periodic, with two abrupt interfaces on Si(001), and has no native oxide, interlayer, hydrogen or fixed charge. The insulator has just enough extra anions to take the electrons of the faces' cut bonds. The insulator was melted and quenched between the faces by the learned potential PET-MAD, with every mass set to 25 u, under restraints that keep the channel whole, its back bonds free of anions, the anions apart and the film unpolarised. Then r²SCAN relaxed it for up to about eight steps at one k-point, with the channel's inner planes held, and lined up the two sides by the potentials at their atoms. The insulator's edges are medians over 6 cells of the glass alone, which PET-MAD quenched and r²SCAN relaxed. They are from PBE0 with 1/ε∞ of exact exchange, in one snapshot of PET-MAD's zero-point and 300 K vibrations. The channel's edges are HSE06's at r²SCAN's lattice, with the valence edge raised as spin–orbit coupling raises r²SCAN's. The code is our DFT code, but for the channel's lattice and spin–orbit shift and the glass's ε∞, which are VASP's.", "check_against_measurements": {"summary": "This method failed its check, against internal photoemission from one group on 12 channels and photoemission from seven groups on silicon. Between channels, a change in the insulator's conduction edge over the channel's valence edge was 0.68 eV off (root mean square), where 0.5 was allowed and predicting no change gives 0.70. A change of insulator was 0.69 eV off for electrons, against 0.64, and 0.87 for holes, against 0.92. Without silica, both were about twice as far off as predicting no change. Against internal photoemission, the conduction edges of insulators other than silica lay 0.5 eV too low on silicon, on average, and 0.5 eV too high on germanium. Barriers for holes were 0.7 eV too high on average, and Al₂O₃'s and HfO₂'s on silicon 0.9 to 2.3 eV too high. Nine of the alloy channels weren't compared, SiGe among them. The channel's gap, which the barrier for electrons subtracts, is unchecked, as are the density, the permittivity and the bonds.", "properties": {}}, "caveats": ["The potential feels no long-range field, and it sets where the ions near the interface end up, and so the interface's dipole. Melting eight pairs again in r²SCAN moved their mean barriers by up to 0.7 eV, and the standard errors leave that out.", "A stack has a gap if r²SCAN gives it over 0.3 eV at its one k-point. The others are averaged in, and the mean is unsound if they are the majority.", "By our own rule, a cell is partly crystallised if its cations' strongest Bragg peak is over half a perfect crystal's. Glassy ones have 0.15 to 0.4 of it, and some lie between.", "The hybrid's gaps of these glasses can miss those of real films by about 2 eV either way. Silica's is 9.9 eV against a measured 8.9 (Afanas'ev and Stesmans, 2000)."], "this_stack": {"electron_barrier_ev": 1.081, "hole_barrier_ev": 3.709, "r2scan_gap_at_one_k_point_ev": 0.563}, "mean_of_all_stacks": {"electron_barrier_ev": 0.936, "hole_barrier_ev": 3.854, "percent_with_a_gap": 90.0}, "partly_crystallised": false, "strongest_bragg_peak_of_the_cations": 0.31, "mean_atom_of_the_channel_faces": {"bonds_to_insulator_anions": 1.938, "bonds_to_insulator_cations": 0.0, "bonds_along_the_face": 0.0, "share_with_under_four_bonds": 0.062}, "largest_force_left_ev_angstrom": 0.061, "quench_ps": 13.8, "structure_from_learned_potential": {"lattice_angstrom": [[10.88, 0.0, 0.0], [0.0, 10.88, 0.0], [0.0, 0.0, 36.465]], "sites_fractional": [["Si", 0.9767, 0.9769, 0.3756], ["Si", 0.2568, 0.275, 0.3794], ["Si", 0.9873, 0.4896, 0.373], ["Si", 0.2654, 0.7714, 0.3717], ["Si", 0.4731, 0.9752, 0.3799], ["Si", 0.777, 0.2759, 0.3767], ["Si", 0.469, 0.4846, 0.3821], ["Si", 0.7695, 0.7831, 0.3581], ["Si", 0.1286, 0.3783, 0.336], ["Si", 0.3701, 0.1266, 0.3419], ["Si", 0.1233, 0.8805, 0.3363], ["Si", 0.3759, 0.6229, 0.3379], ["Si", 0.6196, 0.3787, 0.3424], ["Si", 0.8744, 0.1266, 0.3378], ["Si", 0.605, 0.8826, 0.3342], ["Si", 0.8774, 0.623, 0.3338], ["Si", 0.0014, 0.2494, 0.2993], ["Si", 0.2506, 0.0062, 0.2999], ["Si", 0.0036, 0.7528, 0.2981], ["Si", 0.2512, 0.5029, 0.2987], ["Si", 0.5001, 0.2489, 0.3023], ["Si", 0.7497, 0.0025, 0.2992], ["Si", 0.4963, 0.7438, 0.298], ["Si", 0.7428, 0.4962, 0.2999], ["Si", 0.125, 0.125, 0.2611], ["Si", 0.375, 0.375, 0.2611], ["Si", 0.125, 0.625, 0.2611], ["Si", 0.375, 0.875, 0.2611], ["Si", 0.625, 0.125, 0.2611], ["Si", 0.875, 0.375, 0.2611], ["Si", 0.625, 0.625, 0.2611], ["Si", 0.875, 0.875, 0.2611], ["Si", 0.0, 0.0, 0.2238], ["Si", 0.25, 0.25, 0.2238], ["Si", 0.0, 0.5, 0.2238], ["Si", 0.25, 0.75, 0.2238], ["Si", 0.5, 0.0, 0.2238], ["Si", 0.75, 0.25, 0.2238], ["Si", 0.5, 0.5, 0.2238], ["Si", 0.75, 0.75, 0.2238], ["Si", 0.125, 0.375, 0.1865], ["Si", 0.375, 0.125, 0.1865], ["Si", 0.125, 0.875, 0.1865], ["Si", 0.375, 0.625, 0.1865], ["Si", 0.625, 0.375, 0.1865], ["Si", 0.875, 0.125, 0.1865], ["Si", 0.625, 0.875, 0.1865], ["Si", 0.875, 0.625, 0.1865], ["Si", 0.0, 0.25, 0.1492], ["Si", 0.25, 0.0, 0.1492], ["Si", 0.0, 0.75, 0.1492], ["Si", 0.25, 0.5, 0.1492], ["Si", 0.5, 0.25, 0.1492], ["Si", 0.75, 0.0, 0.1492], ["Si", 0.5, 0.75, 0.1492], ["Si", 0.75, 0.5, 0.1492], ["Si", 0.125, 0.125, 0.1119], ["Si", 0.375, 0.375, 0.1119], ["Si", 0.125, 0.625, 0.1119], ["Si", 0.375, 0.875, 0.1119], ["Si", 0.625, 0.125, 0.1119], ["Si", 0.875, 0.375, 0.1119], ["Si", 0.625, 0.625, 0.1119], ["Si", 0.875, 0.875, 0.1119], ["Si", 0.9989, 0.9986, 0.0745], ["Si", 0.2456, 0.2548, 0.0739], ["Si", 0.0032, 0.4984, 0.0743], ["Si", 0.2503, 0.75, 0.0747], ["Si", 0.4959, 0.0024, 0.0759], ["Si", 0.7484, 0.2479, 0.074], ["Si", 0.4975, 0.501, 0.0739], ["Si", 0.7532, 0.7461, 0.0749], ["Si", 0.1264, 0.3779, 0.0339], ["Si", 0.3668, 0.1255, 0.0386], ["Si", 0.1268, 0.8777, 0.0379], ["Si", 0.3679, 0.6206, 0.0361], ["Si", 0.6228, 0.3773, 0.0372], ["Si", 0.8671, 0.1114, 0.0365], ["Si", 0.6209, 0.8701, 0.0414], ["Si", 0.8787, 0.6234, 0.0374], ["Si", 0.9796, 0.2537, 0.0028], ["Si", 0.2712, 0.979, 0.9997], ["Si", 0.0153, 0.7429, 0.0015], ["Si", 0.2244, 0.5337, 0.9938], ["Si", 0.51, 0.231, 0.0036], ["Si", 0.7061, 0.008, 0.0001], ["Si", 0.4801, 0.7688, 0.0044], ["Si", 0.778, 0.4717, 0.0016], ["O", 0.026, 0.1916, 0.9654], ["O", 0.2147, 0.6228, 0.6702], ["Nb", 0.8247, 0.3405, 0.9126], ["O", 0.2399, 0.7397, 0.4727], ["Sr", 0.0147, 0.9842, 0.604], ["O", 0.3484, 0.5042, 0.5441], ["O", 0.5883, 0.6208, 0.8541], ["Nb", 0.9569, 0.1588, 0.5293], ["O", 0.7848, 0.5389, 0.7563], ["O", 0.3846, 0.4107, 0.6228], ["O", 0.1509, 0.509, 0.4783], ["O", 0.9893, 0.7477, 0.4675], ["O", 0.5835, 0.1628, 0.8678], ["Sr", 0.9149, 0.633, 0.9237], ["O", 0.9137, 0.3912, 0.6306], ["Nb", 0.5736, 0.8727, 0.9255], ["O", 0.3753, 0.9985, 0.8535], ["O", 0.9667, 0.4154, 0.9268], ["O", 0.0968, 0.7251, 0.892], ["Nb", 0.5132, 0.2265, 0.9142], ["O", 0.0038, 0.0143, 0.417], ["Nb", 0.7029, 0.7432, 0.8578], ["O", 0.5374, 0.7402, 0.9637], ["O", 0.898, 0.9645, 0.8713], ["O", 0.7509, 0.4525, 0.8838], ["O", 0.8805, 0.202, 0.8856], ["O", 0.774, 0.1885, 0.6481], ["Sr", 0.2354, 0.039, 0.6754], ["O", 0.8557, 0.8758, 0.3826], ["O", 0.8878, 0.379, 0.3813], ["O", 0.3384, 0.6111, 0.7359], ["O", 0.0573, 0.4885, 0.7975], ["O", 0.3969, 0.6772, 0.6098], ["O", 0.1814, 0.2376, 0.4148], ["Nb", 0.4842, 0.1717, 0.7422], ["O", 0.3343, 0.5322, 0.8238], ["O", 0.3321, 0.1658, 0.9049], ["O", 0.3795, 0.8762, 0.9966], ["O", 0.7208, 0.7738, 0.8073], ["O", 0.22, 0.2684, 0.8041], ["Sr", 0.1258, 0.5026, 0.5442], ["O", 0.4794, 0.3352, 0.7417], ["Nb", 0.843, 0.1289, 0.8357], ["Nb", 0.1966, 0.4232, 0.8212], ["O", 0.8501, 0.1464, 0.5687], ["O", 0.8494, 0.8687, 0.7531], ["O", 0.2773, 0.5008, 0.9538], ["Nb", 0.7059, 0.6295, 0.72], ["O", 0.2175, 0.9039, 0.6176], ["Sr", 0.176, 0.0365, 0.782], ["O", 0.0541, 0.7254, 0.7249], ["Nb", 0.9425, 0.2733, 0.6667], ["O", 0.3974, 0.8347, 0.9115], ["Nb", 0.1122, 0.6513, 0.4501], ["Sr", 0.429, 0.704, 0.7891], ["O", 0.5559, 0.0082, 0.4138], ["Nb", 0.0256, 0.8473, 0.863], ["Sr", 0.3977, 0.4674, 0.6891], ["Sr", 0.5769, 0.3742, 0.8313], ["O", 0.7964, 0.9579, 0.6861], ["O", 0.4973, 0.1624, 0.7974], ["Nb", 0.2444, 0.7385, 0.629], ["O", 0.6749, 0.2656, 0.9336], ["Nb", 0.6909, 0.9011, 0.769], ["O", 0.7512, 0.5164, 0.9605], ["Sr", 0.1752, 0.312, 0.9279], ["O", 0.0117, 0.3199, 0.5238], ["Nb", 0.4369, 0.5171, 0.5882], ["Sr", 0.7387, 0.3189, 0.5957], ["Sr", 0.9198, 0.343, 0.7657], ["Sr", 0.0019, 0.3104, 0.4447], ["Sr", 0.7629, 0.0239, 0.4353], ["O", 0.4748, 0.3758, 0.8935], ["O", 0.2387, 0.0075, 0.957], ["O", 0.1125, 0.6346, 0.9872], ["O", 0.7185, 0.0182, 0.8155], ["O", 0.8315, 0.6948, 0.6924], ["O", 0.8391, 0.2135, 0.7142], ["O", 0.1825, 0.7074, 0.4028], ["O", 0.3654, 0.8711, 0.3888], ["O", 0.6096, 0.5343, 0.692], ["O", 0.504, 0.0321, 0.9277], ["Nb", 0.3073, 0.9938, 0.906], ["O", 0.1675, 0.4252, 0.8715], ["O", 0.8808, 0.7148, 0.859], ["O", 0.7107, 0.9484, 0.9585], ["O", 0.6127, 0.7657, 0.7418], ["O", 0.7652, 0.2272, 0.4177], ["O", 0.5519, 0.1521, 0.6908], ["O", 0.9029, 0.1103, 0.4835], ["O", 0.0767, 0.8444, 0.8163], ["O", 0.6044, 0.8937, 0.8711], ["O", 0.6484, 0.0544, 0.7446], ["O", 0.1463, 0.9672, 0.8884], ["Sr", 0.5778, 0.545, 0.9259], ["O", 0.4987, 0.5443, 0.4208], ["Nb", 0.9538, 0.8636, 0.7025], ["O", 0.9562, 0.8085, 0.9665], ["Sr", 0.1005, 0.9409, 0.4734], ["O", 0.8696, 0.3539, 0.9955], ["O", 0.7, 0.7433, 0.9128], ["O", 0.3302, 0.1133, 0.7335], ["O", 0.2692, 0.8345, 0.7601], ["O", 0.0241, 0.5259, 0.4145], ["Sr", 0.9446, 0.6805, 0.7867], ["Nb", 0.7235, 0.11, 0.6919], ["Nb", 0.5262, 0.0346, 0.832], ["O", 0.0142, 0.3786, 0.6995], ["O", 0.0526, 0.1565, 0.6501], ["O", 0.6128, 0.1234, 0.9978], ["O", 0.4513, 0.2707, 0.9645], ["O", 0.5208, 0.9092, 0.7961], ["O", 0.3656, 0.3757, 0.389], ["O", 0.5978, 0.4799, 0.5794], ["Nb", 0.2367, 0.7359, 0.72], ["O", 0.0056, 0.8336, 0.6558], ["O", 0.1274, 0.6566, 0.6011], ["Sr", 0.0002, 0.5812, 0.661], ["O", 0.9751, 0.1242, 0.8067], ["Sr", 0.942, 0.0102, 0.9373], ["Sr", 0.3818, 0.5629, 0.4764], ["Sr", 0.2799, 0.6071, 0.8908], ["O", 0.0613, 0.9818, 0.718], ["O", 0.0742, 0.0392, 0.539], ["O", 0.3002, 0.8324, 0.6816], ["O", 0.7765, 0.272, 0.8173]]}, "structure_after_r2scan": {"lattice_angstrom": [[10.88, 0.0, 0.0], [0.0, 10.88, 0.0], [0.0, 0.0, 36.465]], "sites_fractional": [["Si", 0.9758, 0.9862, 0.3733], ["Si", 0.2624, 0.2748, 0.3775], ["Si", 0.9884, 0.4912, 0.3731], ["Si", 0.2688, 0.7694, 0.3697], ["Si", 0.4768, 0.9732, 0.3784], ["Si", 0.7763, 0.2755, 0.3734], ["Si", 0.47, 0.4877, 0.3792], ["Si", 0.7751, 0.7876, 0.3565], ["Si", 0.1299, 0.3807, 0.3363], ["Si", 0.3736, 0.1266, 0.3416], ["Si", 0.1247, 0.8827, 0.3366], ["Si", 0.377, 0.6237, 0.3359], ["Si", 0.6193, 0.3806, 0.3413], ["Si", 0.8745, 0.13, 0.335], ["Si", 0.6066, 0.8812, 0.3332], ["Si", 0.8801, 0.6236, 0.3337], ["Si", 0.0045, 0.2531, 0.2985], ["Si", 0.2527, 0.0071, 0.2998], ["Si", 0.0056, 0.7555, 0.298], ["Si", 0.2511, 0.5029, 0.298], ["Si", 0.5007, 0.2491, 0.3016], ["Si", 0.7504, 0.0022, 0.2982], ["Si", 0.4974, 0.7441, 0.2969], ["Si", 0.7442, 0.4973, 0.2995], ["Si", 0.125, 0.125, 0.2611], ["Si", 0.375, 0.375, 0.2611], ["Si", 0.125, 0.625, 0.2611], ["Si", 0.375, 0.875, 0.2611], ["Si", 0.625, 0.125, 0.2611], ["Si", 0.875, 0.375, 0.2611], ["Si", 0.625, 0.625, 0.2611], ["Si", 0.875, 0.875, 0.2611], ["Si", 0.0, 0.0, 0.2238], ["Si", 0.25, 0.25, 0.2238], ["Si", 0.0, 0.5, 0.2238], ["Si", 0.25, 0.75, 0.2238], ["Si", 0.5, 0.0, 0.2238], ["Si", 0.75, 0.25, 0.2238], ["Si", 0.5, 0.5, 0.2238], ["Si", 0.75, 0.75, 0.2238], ["Si", 0.125, 0.375, 0.1865], ["Si", 0.375, 0.125, 0.1865], ["Si", 0.125, 0.875, 0.1865], ["Si", 0.375, 0.625, 0.1865], ["Si", 0.625, 0.375, 0.1865], ["Si", 0.875, 0.125, 0.1865], ["Si", 0.625, 0.875, 0.1865], ["Si", 0.875, 0.625, 0.1865], ["Si", 0.0, 0.25, 0.1492], ["Si", 0.25, 0.0, 0.1492], ["Si", 0.0, 0.75, 0.1492], ["Si", 0.25, 0.5, 0.1492], ["Si", 0.5, 0.25, 0.1492], ["Si", 0.75, 0.0, 0.1492], ["Si", 0.5, 0.75, 0.1492], ["Si", 0.75, 0.5, 0.1492], ["Si", 0.125, 0.125, 0.1119], ["Si", 0.375, 0.375, 0.1119], ["Si", 0.125, 0.625, 0.1119], ["Si", 0.375, 0.875, 0.1119], ["Si", 0.625, 0.125, 0.1119], ["Si", 0.875, 0.375, 0.1119], ["Si", 0.625, 0.625, 0.1119], ["Si", 0.875, 0.875, 0.1119], ["Si", 0.0005, 0.9977, 0.0742], ["Si", 0.246, 0.254, 0.0736], ["Si", 0.004, 0.4981, 0.074], ["Si", 0.2526, 0.7498, 0.0743], ["Si", 0.4969, 0.0015, 0.0757], ["Si", 0.7495, 0.2476, 0.0736], ["Si", 0.4996, 0.5, 0.0733], ["Si", 0.7546, 0.7442, 0.0746], ["Si", 0.1272, 0.3781, 0.0333], ["Si", 0.369, 0.1257, 0.038], ["Si", 0.1313, 0.8794, 0.0369], ["Si", 0.3716, 0.6212, 0.0351], ["Si", 0.6261, 0.3776, 0.0356], ["Si", 0.8697, 0.1118, 0.0361], ["Si", 0.623, 0.8697, 0.0412], ["Si", 0.8816, 0.6229, 0.0362], ["Si", 0.9839, 0.2516, 0.0017], ["Si", 0.2777, 0.9794, 0.9983], ["Si", 0.0207, 0.7432, 0.0011], ["Si", 0.2262, 0.5332, 0.9938], ["Si", 0.5122, 0.2301, 0.0029], ["Si", 0.7082, 0.0095, 0.0008], ["Si", 0.4842, 0.7703, 0.0033], ["Si", 0.786, 0.4679, 0.0001], ["O", 0.0327, 0.1909, 0.9641], ["O", 0.2397, 0.6304, 0.6688], ["Nb", 0.8422, 0.3475, 0.9173], ["O", 0.2382, 0.7655, 0.4664], ["Sr", 0.034, 0.9868, 0.6025], ["O", 0.3776, 0.5269, 0.5408], ["O", 0.6163, 0.6267, 0.8497], ["Nb", 0.9737, 0.1646, 0.5289], ["O", 0.8109, 0.5437, 0.7542], ["O", 0.3991, 0.4275, 0.6186], ["O", 0.1633, 0.5367, 0.4803], ["O", 0.9901, 0.766, 0.4616], ["O", 0.5978, 0.1688, 0.8664], ["Sr", 0.935, 0.6365, 0.9239], ["O", 0.938, 0.3972, 0.6297], ["Nb", 0.5877, 0.8749, 0.9248], ["O", 0.3947, 0.9999, 0.8509], ["O", 0.99, 0.4215, 0.9253], ["O", 0.1161, 0.7278, 0.8912], ["Nb", 0.5279, 0.2313, 0.9144], ["O", 0.9987, 0.0321, 0.4146], ["Nb", 0.7271, 0.75, 0.8573], ["O", 0.5479, 0.7421, 0.9629], ["O", 0.9147, 0.9643, 0.8716], ["O", 0.768, 0.4504, 0.8858], ["O", 0.8882, 0.2073, 0.8879], ["O", 0.794, 0.2004, 0.6471], ["Sr", 0.2569, 0.0468, 0.6739], ["O", 0.8566, 0.8829, 0.3808], ["O", 0.8873, 0.3796, 0.379], ["O", 0.3615, 0.6185, 0.7343], ["O", 0.0834, 0.4921, 0.7961], ["O", 0.4238, 0.694, 0.6082], ["O", 0.1908, 0.2305, 0.4132], ["Nb", 0.5057, 0.1715, 0.7403], ["O", 0.36, 0.5271, 0.8218], ["O", 0.3466, 0.1681, 0.9014], ["O", 0.3834, 0.875, 0.9928], ["O", 0.7574, 0.7874, 0.8072], ["O", 0.2396, 0.2694, 0.8008], ["Sr", 0.1532, 0.5044, 0.545], ["O", 0.4953, 0.334, 0.7369], ["Nb", 0.8622, 0.1386, 0.8372], ["Nb", 0.22, 0.422, 0.82], ["O", 0.8656, 0.1457, 0.5675], ["O", 0.8698, 0.8709, 0.7493], ["O", 0.2815, 0.4987, 0.9539], ["Nb", 0.7301, 0.6368, 0.719], ["O", 0.2392, 0.9118, 0.6158], ["Sr", 0.2018, 0.0418, 0.7842], ["O", 0.0775, 0.7277, 0.723], ["Nb", 0.9643, 0.2779, 0.6658], ["O", 0.4148, 0.8366, 0.9092], ["Nb", 0.1123, 0.6617, 0.4479], ["Sr", 0.4503, 0.7073, 0.789], ["O", 0.5597, 0.0019, 0.413], ["Nb", 0.0464, 0.8525, 0.8629], ["Sr", 0.4193, 0.4758, 0.6868], ["Sr", 0.5982, 0.3816, 0.8327], ["O", 0.8246, 0.9656, 0.6818], ["O", 0.5195, 0.1632, 0.7951], ["Nb", 0.2691, 0.748, 0.6279], ["O", 0.6837, 0.2658, 0.9343], ["Nb", 0.716, 0.9085, 0.7696], ["O", 0.7672, 0.513, 0.958], ["Sr", 0.1903, 0.3059, 0.9289], ["O", 0.0324, 0.3237, 0.5294], ["Nb", 0.4615, 0.5343, 0.5856], ["Sr", 0.7657, 0.3284, 0.5935], ["Sr", 0.9439, 0.345, 0.7653], ["Sr", 0.9942, 0.2817, 0.4357], ["Sr", 0.7632, 0.0244, 0.4359], ["O", 0.491, 0.3815, 0.8935], ["O", 0.2509, 0.0138, 0.9549], ["O", 0.1155, 0.6344, 0.9851], ["O", 0.7415, 0.0286, 0.8144], ["O", 0.854, 0.6997, 0.69], ["O", 0.8644, 0.2158, 0.7129], ["O", 0.1937, 0.6913, 0.3999], ["O", 0.3684, 0.8692, 0.387], ["O", 0.63, 0.5437, 0.6915], ["O", 0.5171, 0.0354, 0.9253], ["Nb", 0.3248, 0.998, 0.9052], ["O", 0.1905, 0.4188, 0.87], ["O", 0.9006, 0.7159, 0.8596], ["O", 0.7182, 0.9496, 0.9588], ["O", 0.638, 0.7691, 0.7424], ["O", 0.7672, 0.2227, 0.4143], ["O", 0.5738, 0.1497, 0.6886], ["O", 0.914, 0.1264, 0.4824], ["O", 0.0932, 0.8478, 0.8156], ["O", 0.6258, 0.9008, 0.8703], ["O", 0.6759, 0.0589, 0.7426], ["O", 0.168, 0.9724, 0.8846], ["Sr", 0.5931, 0.5511, 0.9254], ["O", 0.5015, 0.553, 0.4172], ["Nb", 0.9756, 0.8668, 0.7004], ["O", 0.964, 0.8106, 0.9656], ["Sr", 0.1123, 0.9536, 0.4689], ["O", 0.8716, 0.3465, 0.9893], ["O", 0.7142, 0.7454, 0.9119], ["O", 0.3528, 0.1105, 0.7322], ["O", 0.2904, 0.8389, 0.7595], ["O", 0.0222, 0.5261, 0.4151], ["Sr", 0.9688, 0.6841, 0.7858], ["Nb", 0.7465, 0.1141, 0.6901], ["Nb", 0.5467, 0.0392, 0.8317], ["O", 0.0386, 0.3825, 0.6984], ["O", 0.0729, 0.1614, 0.6482], ["O", 0.6127, 0.1218, 0.9954], ["O", 0.4536, 0.2688, 0.9632], ["O", 0.547, 0.9126, 0.7948], ["O", 0.3685, 0.3781, 0.3871], ["O", 0.6223, 0.4929, 0.5793], ["Nb", 0.2593, 0.7435, 0.7189], ["O", 0.0295, 0.8343, 0.6537], ["O", 0.1563, 0.6627, 0.5995], ["Sr", 0.0257, 0.5852, 0.66], ["O", 0.9969, 0.1317, 0.8092], ["Sr", 0.9389, 0.0119, 0.9381], ["Sr", 0.3891, 0.5945, 0.4716], ["Sr", 0.2917, 0.6018, 0.8928], ["O", 0.0847, 0.9831, 0.7156], ["O", 0.0894, 0.0423, 0.5365], ["O", 0.3224, 0.8402, 0.6802], ["O", 0.7988, 0.2803, 0.8173]]}, "definitions": "The barrier for holes is the channel's valence edge less the insulator's, and that for electrons is the insulator's conduction edge less the channel's. By our own rule, the glass's valence edge passes over one filled level for every 20 anions, which in oxides usually puts it 0.2 to 0.7 eV under the highest, and with nitrogen can put it further. Its conduction edge passes over up to as many empty levels that are spread over fewer than ten atoms.", "run_times": ["r²SCAN and HSE06 on the channel's crystal in our DFT code (8 atoms): 26 s on 16 vCPUs (Intel Xeon).", "melt, quench and vibrations of the glass with PET-MAD, 6 runs (99 atoms): 1,498 to 3,215 s each on 4 vCPUs (AMD EPYC).", "r²SCAN relaxation of the glass in our DFT code, 6 runs (99 atoms): 225 to 737 s each on 16 vCPUs (AMD EPYC, Intel Xeon).", "levels of the glass in our DFT code, once with HSE06 and twice with dielectric-dependent PBE0, 6 runs (99 atoms): 317 to 440 s each on 16 vCPUs (AMD EPYC, Intel Xeon).", "melt and quench of the insulator on the channel with PET-MAD, 10 runs (214 atoms): 796 to 1,332 s each on 16 vCPUs (AMD EPYC, Intel Xeon).", "r²SCAN relaxation of the stack in our DFT code, 10 runs (214 atoms): 146 to 898 s each on 16 vCPUs (AMD EPYC, Intel Xeon)."]}